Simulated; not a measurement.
{"formula": "Cu3NiO(PO4)2", "space_group": "P2_1/c", "property": "Bader charges", "method": {"name": "r²SCAN+U (U = 3 eV on Cu and 2.4 eV on Ni), with Bader's analysis of the density", "program": "our DFT code", "known_error": "In our tests on over 100 crystals, our DFT code's and VASP's mean charges of an element differed by 0.01 e in the median, and by about 0.3 e at most, in perchlorates, where our DFT code's match a calculation with all the electrons."}, "notes": ["Sites are numbered by element in the order of the structure's list, and are given only where an element's atoms differ by 0.05 e or more.", "A Bader charge is not an oxidation state: in a salt it's usually smaller, and in an alloy it also counts how the atoms share the space.", "Our own script averages the atoms' charges, and gives any maximum of the density on a bond between two like atoms of a non-metal or metalloid to those atoms.", "The remaining notes are on the crystal's structure and ground state.", "In our tests on ten oxides and oxychlorides of divalent Cu, the gap in r²SCAN with a U missed measured ones by 0.4 eV on average, and was from 1.0 too narrow to 0.4 too wide.", "r²SCAN+U can choose the wrong magnetic order, or give one to a crystal that really has none.", "Where Cu is beyond divalent, the gap and the moments can be false: r²SCAN with a U gave both to LaCuO₃, whose films are paramagnetic metals (Wang et al., arXiv:2504.07369, 2025)."], "values": {"mean_charges_e": {"Cu": 1.27, "Ni": 1.45, "P": 3.87, "O": -1.45}, "charges_of_unlike_sites_e": {"O1": -1.49, "O2": -1.5, "O3": -1.46, "O4": -1.49, "O5": -1.49, "O6": -1.12, "O7": -1.49, "O8": -1.46, "O9": -1.52}, "mean_basin_volumes_Å3": {"Cu": 10.1, "Ni": 9.1, "P": 2.7, "O": 12.7}}, "structure": {"cell": {"a": 8.214, "b": 9.865, "c": 9.761, "beta": 126.38}, "sites": [["Cu", "4e", 0.0761, 0.0521, 0.4017], ["Cu", "4e", 0.2593, 0.1891, 0.2522], ["Cu", "4e", 0.4222, 0.6072, 0.875], ["Ni", "4e", 0.2691, 0.6446, 0.5018], ["P", "4e", 0.0319, 0.1569, 0.864], ["P", "4e", 0.3887, 0.5989, 0.2465], ["O", "4e", 0.0038, 0.752, 0.2832], ["O", "4e", 0.1088, 0.019, 0.8521], ["O", "4e", 0.1642, 0.5629, 0.108], ["O", "4e", 0.1662, 0.6351, 0.6543], ["O", "4e", 0.1781, 0.2354, 0.0292], ["O", "4e", 0.3195, 0.062, 0.4214], ["O", "4e", 0.4146, 0.6779, 0.3942], ["O", "4e", 0.4501, 0.6923, 0.155], ["O", "4e", 0.4864, 0.53, 0.6974]], "relaxed_in": "r²SCAN+U (U = 3 eV on Cu and 2.4 eV on Ni)", "starting_structure": "a calculated one from the Materials Project"}, "ground_state": {"method": "r²SCAN+U", "program": "our DFT code", "energy_above_hull_meV_per_atom": 0, "magnetic_order": "antiferromagnetic"}, "run_times": {"this_property": ["Our DFT code, r²SCAN+U single point with Bader charges (60 atoms, 60 k-points, spin-polarised): 3.9 min on 16 vCPUs (AMD EPYC)."]}}